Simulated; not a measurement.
{"formula": "ZnP2O6", "space_group": "C2/c", "property": "elastic stiffness", "method": {"name": "r²SCAN, from the stresses under strains of about 1% with the atoms relaxed, at 0 K", "program": "dft", "known_error": "In our tests of r²SCAN on semiconductors and insulators without moments, the bulk modulus was typically 6% from the measured one (167 crystals), and the shear modulus 4%, mostly too high (57)."}, "notes": ["The constants are the independent ones, in Voigt's notation, with x along a and y in the plane of a and b.", "The first three moduli are a polycrystal's, as Hill's means of Reuss's and Voigt's bounds, and they give the sound speeds and the Debye temperature. The hydrostatic bulk modulus is a single crystal's, in the limit of zero pressure. The minimum conductivity is Cahill's estimate of what vibrations alone would carry in the same solid fully disordered, at high temperature, and isn't the crystal's.", "An elastically stable crystal can still have unstable vibrations.", "The remaining notes are on the crystal's structure and ground state.", "The gap in r²SCAN is typically 20 to 30% too narrow, by our tests."], "values": {"bulk_modulus_GPa": 86.4, "shear_modulus_GPa": 45.4, "young_modulus_GPa": 116, "poisson_ratio": 0.28, "elastically_stable": true, "elastic_constants_GPa": {"C11": 143, "C12": 49.3, "C13": 53.9, "C22": 120, "C23": 58.6, "C33": 214, "C44": 54.9, "C55": 48.8, "C66": 34.1, "C15": 12.9, "C25": 1.0, "C35": -30.7, "C46": -9.1}, "density_g_per_cm3": 3.63, "hydrostatic_bulk_modulus_GPa": 83.9, "bulk_modulus_bounds_GPa": [83.9, 89.0], "shear_modulus_bounds_GPa": [42.2, 48.6], "universal_anisotropy_index": 0.81, "bulk_over_shear_modulus": 1.9, "young_moduli_along_x_y_z_GPa": [111, 94.6, 153], "linear_compressibilities_along_x_y_z_per_TPa": [4.3, 5.54, 2.09], "longitudinal_sound_speed_km_per_s": 6.37, "transverse_sound_speed_km_per_s": 3.54, "mean_sound_speed_km_per_s": 3.94, "debye_temperature_K": 522, "minimum_lattice_thermal_conductivity_W_per_m_K": 1.5}, "measured": ["Measured on Zn(PO3)2 (amorphous): density 2.88 g/cm³ (melt-quenched glass)."], "structure": {"cell": {"a": 9.752, "b": 8.875, "c": 4.982, "beta": 108.43}, "sites": [["Zn", "4e", 0, 0.1171, 0.25], ["P", "8f", 0.2132, 0.4102, 0.2412], ["O", "8f", 0.125, 0.0733, 0.6577], ["O", "8f", 0.148, 0.494, 0.4585], ["O", "8f", 0.1496, 0.2571, 0.1912]], "relaxed_in": "r²SCAN", "starting_structure": "a measured one from the Crystallography Open Database"}, "ground_state": {"method": "r²SCAN", "program": "dft", "energy_above_hull_meV_per_atom": 0, "magnetic_order": "none"}, "run_times": {"this_property": ["r²SCAN relaxation in a fixed cell for the elastic constants, 9 runs (18 atoms, 90 k-points): from 9 s (1 step) to 72 s (8 steps) on 16 vCPUs (AMD EPYC), summing to 6.4 min."]}}